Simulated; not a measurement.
{"formula": "K6CrP4", "space_group": "P6_3mc", "property": "orbital make-up of the electronic states", "method": {"name": "r²SCAN+rVV10, with Löwdin's projections of the states", "program": "our DFT code", "known_error": "In our tests on 61 crystals, our DFT code and VASP agreed within 0.05 eV on a centre and 1 point on a share nine times in ten, but another choice of orbitals often changes a share by 10 to 60% of itself, and typically moves a centre by 0.1 eV, or by 0.3 for an early metal's d and 0.7 for a metal's p."}, "notes": ["Our DFT code projects the states on free atoms' orbitals, made orthogonal by Löwdin's method, and our own script averages over energy, so counts and shares are approximate.", "A shell's centre is the mean energy of the middle 80% of its filled states, over all its element's atoms, and its marks are the means around their 10% and 90% points. Its count includes its share of the bonds, so a formally empty shell has one too.", "Energies are from the valence-band top, and states are counted down to −17 eV. A shell may have gaps between its marks, so its centre is a mean and needn't be a level. Weight in a distant band can pull a mark far out, and the centre too.", "The shares of the highest filled and the lowest empty state are means over any states that are degenerate with them. Those within 0.3 eV can differ, since a flatter band nearby can outweigh that state.", "The remaining notes are on the crystal's structure and ground state.", "r²SCAN puts the magnetic metals Cr, Fe and Co too low in energy beside many of their compounds, so one that has been made can seem unstable, most of all where that element is among its competing phases."], "caution": "Some of these results are doubtful; see the notes after them.", "structure": {"cell": {"a": 9.839, "c": 7.85}, "sites": [["K", "6c", 0.1452, 0.8548, 0], ["K", "6c", 0.4687, 0.5313, 0.3154], ["Cr", "2b", "1/3", "2/3", 0.7068], ["P", "2b", "1/3", "2/3", 0.9856], ["P", "6c", 0.2097, 0.7903, 0.6172]], "relaxed_in": "r²SCAN+rVV10", "starting_structure": "a guess, made by putting other elements into a known structure and scaling its cell"}, "values": {"filled_shells": {"K 3p": {"electrons_per_atom": 6.0, "centre_eV": -14.5, "lower_mark_eV": -14.9, "upper_mark_eV": -14.1}, "Cr 3d": {"electrons_per_atom": 5.1, "centre_eV": -2.14, "lower_mark_eV": null, "upper_mark_eV": -1.9}, "P 3p": {"electrons_per_atom": 4.3, "centre_eV": -1.45, "lower_mark_eV": -2.5, "upper_mark_eV": -0.2}}, "shares_within_0.3_eV_of_the_valence_band_top_percent": {"P 3p": 91, "Cr 3d": 1, "the rest": 8}, "shares_within_0.3_eV_of_the_conduction_band_bottom_percent": {"Cr 3d": 42, "P 3p": 18, "the rest": 40}, "shares_of_the_highest_filled_state_percent": {"P 3p": 96, "the rest": 4}, "shares_of_the_lowest_empty_state_percent": {"Cr 3d": 32, "P 3p": 5, "the rest": 63}}, "ground_state": {"method": "r²SCAN+rVV10", "program": "our DFT code", "energy_above_hull_meV_per_atom": 26, "magnetic_order": "none"}, "notes_on_the_results": {"notes": ["Part of Cr 3d lies far down, among the s bands, which pull its lower mark down to −4.1 eV, so that isn't given as a value.", "The highest energy at which K 3p holds most of the states is −13.98 eV, and the next band begins 4.15 eV above that.", "The rest of the states lies in shells that aren't named, such as most elements' outer s, or in no orbital, as between the atoms. At the conduction-band bottom it is so large that the named shells are a poor description. Most metals' empty p shells aren't projected on, so their neighbours' counts and shares take in part of that weight.", "The remaining notes are on the crystal's structure and ground state.", "At its size, the gap in r²SCAN+rVV10 is typically 20 to 40% too narrow, by our tests, and can be under half the real one."]}, "run_times": {"this_property": ["Our DFT code, r²SCAN+rVV10 single point with density of states (22 atoms, 4×4×4 k-mesh, 7×7×7 k-mesh for the density of states): 1.8 min on 16 vCPUs (Intel Xeon)."]}}